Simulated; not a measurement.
{"formula": "Fr3PbHg2F9", "space_group": "P-3m1", "property": "refractive index and optical absorption", "method": {"name": "r²SCAN by independent particles, moved to HSE06's gap, without excitons, local fields, phonons or spin–orbit coupling", "program": "dft", "known_error": "In our tests on 54 crystals with direct gaps over 1.2 eV, it missed the refractive index measured below the gap by 3% on average, while Abbe numbers were about a quarter too high, and absorption near the edge was often only half the measured."}, "notes": ["If p, d or f levels of Pb and Hg form a band edge, spin–orbit coupling mixes them, which can brighten a weak or forbidden transition, though not one that parity forbids.", "The onsets share the error of HSE06's gap. In our tests on 150 semiconductors to which it gave 1 to 4 eV, HSE06 missed the measured gap by 0.3 eV on average, and was up to about 1 eV too narrow in ionic ones.", "In our tests on five halides of Tl or Pb, HSE06's gap with the coupling was 0.4 to 1.0 eV narrower than the measured one.", "The remaining notes are on the crystal's structure and ground state.", "Nearly all the compounds of Fr from which the hull is built are copies of like elements' compounds, so a missing competing phase is likelier than usual."], "caution": "Some of these results are doubtful; see the notes after them.", "structure": {"cell": {"a": 6.629, "c": 8.129}, "sites": [["Fr", "1a", 0, 0, 0], ["Fr", "2d", "1/3", "2/3", 0.3265], ["Pb", "1b", 0, 0, 0.5], ["Hg", "2d", "1/3", "2/3", 0.839], ["F", "3e", 0.5, 0, 0], ["F", "6i", 0.1708, 0.8292, 0.673]], "relaxed_in": "r²SCAN", "starting_structure": "a guess, made by putting other elements into another crystal's structure, with its cell estimated from like compounds, by learned potentials and a fit to DFT's volumes"}, "values": {"refractive_index_at_long_wavelengths": 1.74, "electronic_permittivity": 3.03, "refractive_index_at_589_nm": 1.78, "refractive_index_at_589_nm_by_polarisation": {"across c": 1.78, "along c": 1.79}, "birefringence_at_long_wavelengths": 0.007, "birefringence_at_589_nm": 0.01, "abbe_number": 23, "onset_of_direct_absorption_at_1_per_μm_eV": 4.11, "onset_above_band_gap_eV": 1.4, "onset_of_direct_absorption_at_10_per_μm_eV": 4.17, "direct_absorption_at_589_nm_per_μm": 0, "efficiency_of_an_ideal_solar_cell_0.5_μm_thick_by_direct_absorption_percent": 0.0}, "ground_state": {"method": "r²SCAN", "program": "dft", "energy_above_hull_meV_per_atom": 0, "magnetic_order": "none"}, "notes_on_the_results": {"notes": ["Every transition is moved up by 1.19 eV, which makes the least direct gap 3.97 eV, as in HSE06. The band gap in HSE06 is 2.71 eV, and without phonons nothing is absorbed between the two.", "The transition across r²SCAN's least direct gap, at A, is weak: its Kane energy 2|p|²/m is 0.26 eV, as a mean over polarisations (0.38 across c and 0.00 along c). That is summed over the 2 transitions within about 0.03 eV of the lowest. The first transition at that point whose mean Kane energy is 1 eV or more lies 0.43 eV higher.", "The polarisations' onsets lie close together: their spread, from where one reaches 1 per μm to where all do, is 0.04 eV.", "Up to 11 eV, the mean ε₂, smoothed by 0.1 eV, has peaks of 3.6 at 4.4 eV, 1.6 at 6.3 eV, 2.2 at 7.5 eV and 1.5 at 9.5 eV.", "Sunlight (AM1.5G) offers 3.9 mA/cm² above the band gap of 2.71 eV, of which a film 500 nm thick on a mirror, with no reflection at its front, absorbs 0.0 by direct transitions. With only the radiative loss of a perfect absorber with that gap, a film's efficiency would be 0.0%. With so indirect a gap a real film also absorbs with a phonon's help, as silicon does, and could be far more efficient.", "Spin–orbit coupling, which is left out, narrows the least direct gap by 0.10 eV, and may move the onsets by as much.", "The remaining notes are on the crystal's structure and ground state.", "Spin–orbit coupling narrows the gap in r²SCAN little, if at all. In our tests on such compounds of Pb, Bi or Po, that gap was typically 20 to 30% narrower than HSE06's, which may itself be too wide."]}, "run_times": {"this_property": ["HSE06 single point with band energies (15 atoms, 36 k-points, bands at 4 k-points): 20 s on 32 vCPUs (Intel Xeon).", "r²SCAN single point with independent-particle optics, 2 runs (15 atoms, 72 k-points): 37 s (1 k-point for the optics, 28 empty bands) and 16 min (60 empty bands, k·p interpolation between the k-points) on 4 vCPUs (Intel Xeon).", "Together these used 79 vCPU-minutes."]}}